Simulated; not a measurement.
{"formula": "Bi2Ru2O7", "space_group": "Fd-3m", "property": "electric field gradients and quadrupole couplings", "method": {"name": "r²SCAN", "program": "dft", "known_error": "In our tests on 74 crystals, none a known magnet or with a U, 83 quadrupole couplings lay typically 10% from the measured ones, but small ones can be far off, and in four salts with nearly degenerate d orbitals Fe's Mössbauer splittings were mostly 1.6 to 3 times too large."}, "notes": ["The gradients are for atoms at rest. Vzz is the tensor's principal value of largest size. A coupling is the size of eQVzz/h, for the isotope's tabulated quadrupole moment Q (Stone, IAEA, INDC(NDS)-0833, 2021, and for Bi arXiv:2503.19488). A site's number counts its element's sites in the structure's order. The gradients are calculated with harder PAW data than usual, which can change the gradients at elements other than Bi by about a tenth.", "Spin–orbit coupling is left out, which can move the gradients at and beside Bi. In our tests it moved some heavy elements' by next to nothing, and Bi's in Bi₂Se₃ by over half.", "The gradients are those of the magnetic state, whose order, uneven filling of the orbitals or slight distortion can give a site a gradient or an asymmetry that the structure's symmetry forbids. Where it makes a site's atoms differ, the largest is given. An NQR line leaves out the hyperfine field of that order, which would split it.", "The remaining notes are on the crystal's structure and ground state.", "Without a U, r²SCAN can turn an insulating oxide or halide with moments into a metal.", "The magnetic orders were compared without spin–orbit coupling, which is strong on Ru, and can change which is lowest.", "r²SCAN can give a metal moments that are too large, or that the real one lacks, and can choose the wrong order."], "caution": "Some of these results are doubtful; see the notes after them.", "values": {"sites": {"Bi": {"Vzz_1e21_V_per_m2": -13.2, "asymmetry": 0.54, "Vzz_axis": "along ⟨111⟩ (towards a neighbouring O)", "isotope": "209Bi", "quadrupole_coupling_size_MHz": 134, "highest_NQR_line_MHz": 21.9}, "Ru": {"Vzz_1e21_V_per_m2": -8.11, "asymmetry": 0.15, "isotope": "101Ru", "quadrupole_coupling_size_MHz": 90.2, "highest_NQR_line_MHz": 26.9}, "O1": {"Vzz_1e21_V_per_m2": -0.16, "asymmetry": 0.0, "isotope": "17O", "quadrupole_coupling_size_MHz": 0.1, "highest_NQR_line_MHz": 0.03}, "O2": {"Vzz_1e21_V_per_m2": 3.87, "asymmetry": 0.91, "isotope": "17O", "quadrupole_coupling_size_MHz": 2.39, "highest_NQR_line_MHz": 0.642}}}, "structure": {"origin_choice": 2, "cell": {"a": 10.333}, "sites": [["Bi", "16c", 0, 0, 0], ["Ru", "16d", 0.5, 0.5, 0.5], ["O", "8a", 0.125, 0.125, 0.125], ["O", "48f", 0.4221, 0.125, 0.125]], "relaxed_in": "r²SCAN", "starting_structure": "a calculated one from the Materials Project"}, "ground_state": {"method": "r²SCAN", "program": "dft", "energy_above_hull_meV_per_atom": 8, "magnetic_order": "antiferromagnetic"}, "notes_on_the_results": {"notes": ["By Löwdin's projections, Bi's p orbital along the axis of Vzz holds 0.52 electrons, and the two across it 0.54 each on average. These counts move charge from anions to cations, so they compare only between sites with like neighbours, and to about 0.03 electron. So small an imbalance says little about the gradient.", "At Ru, O1 and O2, a coarser mesh of k-points may change the gradient by up to a quarter, or by 0.04 × 10²¹ V/m² where it is small.", "Where the asymmetry is near 1, Vzz's sign and axis say little.", "The remaining notes are on the crystal's structure and ground state.", "Two compounds that might be among its lowest competing phases, Bi₁₅Ru₁₆O₅₅ (from the Materials Project, space group Cm, with 172 atoms in its primitive cell) and Bi₁₆Ru₁₆O₅₅ (from the Materials Project, space group R-3m, with 174 atoms in its primitive cell), went uncalculated, so the energy above the hull may be too low.", "In its magnetic order, a distortion shifts atoms by up to 0.01 Å, which is averaged out in the structure that is given."]}, "run_times": {"this_property": ["r²SCAN single point with electric field gradients, 2 runs (22 atoms, spin-polarised, 800 eV cutoff): 2.0 min (7×7×7 k-mesh) and 2.8 min (9×9×9 k-mesh) on 16 vCPUs (AMD EPYC).", "r²SCAN single point (22 atoms, 432 k-points, spin-polarised): 76 s on 16 vCPUs (Intel Xeon).", "Together these used 98 vCPU-minutes."]}}